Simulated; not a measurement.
{"formula": "PbCdSnCl6", "space_group": "P4_2nm", "property": "electric field gradients and quadrupole couplings", "method": {"name": "r²SCAN+rVV10", "program": "dft", "known_error": "In our tests on 74 crystals, 83 quadrupole couplings of various elements lay typically 10% from the measured ones, and within 25% four times in five, though small ones can be far off."}, "notes": ["The gradients are for atoms at rest. Vzz is the tensor's principal value of largest size. A coupling is the size of eQVzz/h, for the isotope's tabulated quadrupole moment Q (Stone, IAEA, INDC(NDS)-0833, 2021). A site's number counts its element's sites in the structure's order.", "Spin–orbit coupling is left out, which can move the gradients at and beside Pb and Sn. In our tests it moved some heavy elements' by next to nothing, and Bi's in Bi₂Se₃ by over half.", "We haven't compared a gradient at Pb with measurement, so the known error doesn't cover it.", "The remaining notes are on the crystal's structure and ground state.", "Without spin–orbit coupling, the gap in r²SCAN+rVV10 of a halide of Tl or Pb is typically about 10% too narrow.", "With spin–orbit coupling a gap in r²SCAN+rVV10 is usually too narrow, so it needn't be nearer the real one than the gap without."], "caution": "Some of these results are doubtful; see the notes after them.", "values": {"sites": {"Pb": {"Vzz_1e21_V_per_m2": -5.46, "asymmetry": 0.92}, "Cd": {"Vzz_1e21_V_per_m2": -1.58, "asymmetry": 0.62}, "Sn": {"Vzz_1e21_V_per_m2": -2.12, "asymmetry": 0.66}, "Cl1": {"Vzz_1e21_V_per_m2": -9.03, "asymmetry": 0.3, "Vzz_axis": "at right angles to c", "isotope": "35Cl", "quadrupole_coupling_size_MHz": 17.8, "highest_NQR_line_MHz": 9.05}, "Cl2": {"Vzz_1e21_V_per_m2": -9.33, "asymmetry": 0.58, "Vzz_axis": "at right angles to c", "isotope": "35Cl", "quadrupole_coupling_size_MHz": 18.4, "highest_NQR_line_MHz": 9.72}, "Cl3": {"Vzz_1e21_V_per_m2": -9.58, "asymmetry": 0.84, "Vzz_axis": "at right angles to c", "isotope": "35Cl", "quadrupole_coupling_size_MHz": 18.9, "highest_NQR_line_MHz": 10.5}}}, "structure": {"cell": {"a": 6.506, "c": 12.598}, "sites": [["Pb", "2a", 0, 0, 0], ["Cd", "2a", 0, 0, 0.3334], ["Sn", "2a", 0, 0, 0.6677], ["Cl", "4c", 0.1885, 0.1885, 0.4908], ["Cl", "4c", 0.1937, 0.1937, 0.1798], ["Cl", "4c", 0.2131, 0.2131, 0.8315]], "relaxed_in": "r²SCAN+rVV10", "starting_structure": "a calculated one from the Alexandria database"}, "ground_state": {"method": "r²SCAN+rVV10", "program": "dft", "energy_above_hull_meV_per_atom": 70, "magnetic_order": "none"}, "notes_on_the_results": {"notes": ["By Löwdin's projections, Cl1's p orbital along the axis of Vzz holds 1.96 electrons, and the two across it 1.79 each on average; Cl2's p orbital along the axis of Vzz holds 1.96 electrons, and the two across it 1.79 each on average; Cl3's p orbital along the axis of Vzz holds 1.96 electrons, and the two across it 1.79 each on average. These counts move charge from anions to cations, so they compare only between sites with like neighbours, and to about 0.03 electron. In our tests an imbalance of under 0.2 electron followed the gradient poorly.", "Where the asymmetry is near 1, Vzz's sign and axis say little."]}, "run_times": {"this_property": ["r²SCAN+rVV10 single point with electric field gradients (18 atoms, 64 k-points): 44 s on 4 vCPUs (Intel Xeon).", "r²SCAN+rVV10 single point (18 atoms, 64 k-points): 60 s on 4 vCPUs (Intel Xeon).", "Together these used 6.9 vCPU-minutes."]}}